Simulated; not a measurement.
{"formula": "Mg2SiS4", "space_group": "Pnma", "property": "point defect", "of": {"defect": "Li on Mg's site", "site": ["Mg", "4c", 0.2312, 0.25, 0.4927]}, "method": {"name": "HSE06 supercell at one k-point, with the atoms held where r²SCAN left them after a search in PBEsol, and corrected for its size", "program": "VASP 6.6.1, with our DFT code for the band gap and the permittivities, and pydefect 0.10.1 for the correction", "known_error": "Only two deep acceptors' levels were checked, which were 0.06 and 0.13 eV deeper than measured; it binds localised holes less deeply than our study in r²SCAN, by up to 2 eV in the widest gaps."}, "notes": ["This Li has no valence electron left to give once the defect's charge is −1, so at +1 the further holes are on the host's atoms, some of which may have formed a new bond. Only the nearest neighbours are listed, so longer bonds may be left out.", "The remaining notes are on the crystal's structure and ground state.", "The gap in r²SCAN is typically 20 to 30% too narrow, by our tests."], "caution": "Some of these results are doubtful; see the notes after them.", "values": {"host_band_gap_eV": 4.03, "stable_charges": null, "transition_levels": [{"charges": "+1/-1", "above_valence_band_eV": null, "below_conduction_band_eV": null}]}, "structure": {"cell": {"a": 12.722, "b": 7.434, "c": 5.926}, "sites": [["Mg", "4a", 0, 0, 0], ["Mg", "4c", 0.2312, 0.25, 0.4927], ["Si", "4c", 0.4105, 0.25, 0.9059], ["S", "4c", 0.065, 0.25, 0.739], ["S", "4c", 0.4078, 0.25, 0.2611], ["S", "8d", 0.1661, 0.5242, 0.2533]], "relaxed_in": "r²SCAN", "starting_structure": "a calculated one from the Materials Project"}, "ground_state": {"method": "r²SCAN", "program": "our DFT code", "energy_above_hull_meV_per_atom": 0, "magnetic_order": "none"}, "notes_on_the_results": {"notes": ["Charges from +3 to −1 were calculated, in a supercell of 56 atoms whose images lie 9.5 Å apart. There, at one mean-value k-point, away from Γ, VASP relaxed 14 defect structures with PBEsol, and then, with r²SCAN, the best at each charge that the defect held. A relaxation stops, often at its first step in the second functional, once it is predicted to gain under 4 meV more in the first or 8 meV in the second, and that gain is counted. One that runs out of steps may have up to 50 meV left. The size correction (after Kumagai and Oba) uses a static permittivity of 8.5 to 9.5 by axis. Of two sites it is on the one that is lowest at a charge of −1, by 0.12 eV in PBEsol. Its other charges were started only there, and on another site its levels may differ.", "VASP then ran HSE06 on four of the defect's structures and on the perfect cell, with the atoms held. Those are the states that were stable in r²SCAN or might become so, and the hybrid hasn't tested any other charge. The valence-band top is the perfect cell's highest level, moved by r²SCAN's step from its k-point to the true top, and the gap of 4.0 eV is HSE06's by our DFT code.", "As the Fermi level rises through the gap, the defect's charge seems to go from +1 to −1. (+1/−1) isn't settled: at a charge of 0, the study in r²SCAN, with self-interaction taken out, traps its hole, and the hybrid binds it less than that study does, and by under 0.6 eV if at all, on a structure from that study. Whatever that state's energy, the charges +1 and −1 cross 0.61 eV above the valence-band top and 3.42 eV below the conduction-band bottom, so the acceptor level is at least that deep. The charge of +1 may not be stable at all, since the state at a charge of 0 may lie lower.", "Counting from the valence-band top, the study from r²SCAN's energies, in the same gap, has (+1/0) unsettled at 0.40 eV; (0/−1) at 0.69 eV. That study's energy at a charge of 0 isn't plain r²SCAN's, whose self-interaction tends to spread a carrier. The trapped hole's energy is taken from its orbital, as calculated in the same structure without that carrier.", "At a charge of −1, it has 6 S at 2.55 to 2.70 Å, where Mg had 6 S at 2.57 to 2.63 Å. At a charge of +1, it has 6 S at 2.36 to 2.73 Å, where Mg had 6 S at 2.57 to 2.63 Å, and lies 0.5 Å off the site, and 2 S atoms have moved 0.8 to 0.9 Å off their sites.", "With self-interaction taken out, the study in r²SCAN traps a hole 0.69 eV from the valence-band top, at a charge of 0. Methods can differ by half an eV or more on such a carrier, even on one structure.", "These further numbers aren't settled. A state at a charge of 0 isn't counted, since a carrier is bound less than in r²SCAN with its self-interaction taken out. If it is counted, then by HSE06's own states, at +1, 0 and −1, the metastable (0/−1) lies 0.29 eV above the valence-band top.", "HSE06 often makes so wide a gap too narrow, by a few tenths of an eV or, in the widest, by over 2 eV, so levels may lie further from one edge or both than is given, and one just inside the true gap may be missed."]}, "run_times": {"this_property": ["Our DFT code, r²SCAN single point (28 atoms, 16 k-points): 14 s on 4 vCPUs (AMD EPYC).", "Our DFT code, HSE06 single point (28 atoms, 18 k-points): 57 s on 32 vCPUs (AMD EPYC).", "Our DFT code, r²SCAN single point with band energies (28 atoms, 40 k-points, bands at 4 k-points): 11 s on 16 vCPUs (AMD EPYC).", "Our DFT code, r²SCAN DFPT Γ-point phonons, permittivity and Born charges with their ground state (28 atoms, 16 k-points, further k-points of its own for the field's response): 87 s on 16 vCPUs (AMD EPYC).", "pydefect, finite-size charge corrections, 24 runs: 2 to 4 s each on 4 vCPUs, summing to 57 s.", "Its runs, timed or not, include those on the perfect crystal, and the semilocal search for the defect's structures."]}}